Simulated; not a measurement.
{"material": "amorphous SiO₂/largely crystalline HfO₂ with an oxide layer of 50% Cs and 50% Sc", "family": "dipole layers between amorphous silica and largely crystalline hafnia", "design": {"dopant": "Cs", "codopant": "Sc", "share": 50}, "added_cations_1e14_per_cm2": {"Cs": 3.63, "Sc": 3.63}, "method": "Learned potentials made this structure. NEP89 quenched the two films, and PET-MAD relaxed them, and then, with every mass set to 25 u, melted the middle of the stack at 5000 K, held it at 3200 K for 4.5 ps, cooled it to 1400 K in 9 ps and then to 100 K, and relaxed it. r²SCAN at 500 eV (PAW, Γ point, dipole correction) then relaxed it for up to 12 steps, towards 0.12 eV/Å. Atoms tagged 0 stayed where the potentials put them, and those tagged 2 moved as one body. The undoped stacks' and crystalline oxides' values were calculated beforehand in the DFT code, with the same PAW files. A threshold shift is the vacuum step of a blank, which is the same stack with a layer of HfO₂, less this stack's.", "check_against_measurements": "This method missed its check: for six elements, differences between mean shifts were 0.32 V off, where 0.25 was allowed and predicting no change gives 0.44. That supports a large change's direction, and not its size. The other quantities are unchecked. No measured shift was compared for Cs. Measured with Sc alone, in other stacks: −0.05 V for a whole film of its oxide, with fixed charge taken out (Adachi et al., ECS Transactions 11(4), 157, 2007).", "limits": "There is no silicon channel, gate metal or fixed charge, and the layer was put at the interface by hand. The potentials have no explicit long-range electrostatics. PET-MAD's energies favour large dipoles more than r²SCAN's do, so it probably exaggerates differences between layers. The slab's free faces can set its gap. The melt's height is fixed by an assumed volume for each oxide, which the added thickness mostly repeats.", "note": "This is one small glass. Its step scatters from glass to glass by 0.6 to 1.2 V, depending on the layer, so only the mean of many is a prediction. A state's shares are as the DFT code divides it among the atoms, and another division would give other shares.", "zero_of_the_shifts": "The blank only adds HfO₂ to HfO₂, which should shift nothing, yet its vacuum step lies 0.26 ± 0.05 V from that of the stack with no layer, for an unknown cause. So the zero of these shifts is unsure by about that much, and those from the blank were mostly more negative than the measured ones.", "threshold_shift_of_all_cells_V": {"mean": -1.004, "standard_error": 0.094, "cells": 127, "mean_from_the_stack_with_no_layer": -0.738}, "r2SCAN": {"vacuum_step_hafnia_less_silica_eV": 0.943, "slab_gap_eV": 3.296, "highest_filled_state_shares": {"Si": 0.0, "O": 0.95, "Hf": 0.04, "Cs": 0.0, "Sc": 0.0}, "lowest_empty_state_shares": {"Si": 0.3, "O": 0.66, "Hf": 0.0, "Cs": 0.03, "Sc": 0.01}, "threshold_shift_V": -2.776, "largest_force_left_eV_per_angstrom": 0.513, "dopants": {"Cs": {"effective_coordination_number": 6.84, "oxygen_bond_angstrom": 3.1, "share_of_its_oxygens_on_Si": 0.81, "share_of_its_oxygens_on_Hf": 0.33}, "Sc": {"effective_coordination_number": 4.6, "oxygen_bond_angstrom": 2.046, "share_of_its_oxygens_on_Si": 0.59, "share_of_its_oxygens_on_Hf": 0.41}}, "Si_O_Si_bridges": 40, "oxygens_on_one_Si": 16, "O_O_bonds": 0}, "structure_from_the_learned_potentials": {"cell_angstrom": [10.5, 10.5, 30.0], "elements": "Si O O O O Si O Si O O O O O O O O Si O O O O Si Si O Si Si Si Si O O O O O O O O O Si O O O Si Si O O O Si O Si Si Si Si O O Si O O O O O O O Si Si O O Si Si O Si O O Hf O O O Hf O O Hf O Hf Hf Hf O O O Hf Hf Hf O O O O O O O O O O O Hf O Hf Hf O O O Hf Hf O Hf O Hf O O O O O Hf Hf O O O O O Hf O O O O Hf Hf O Hf O O O O O O O Hf Hf Cs O Cs Sc Cs Sc O O Sc O O Sc O Cs O O", "tags": "1111100110011010000000000111011101111111110010011001101101101011000000012121111111212112121212121221222211211111112122222122211122122111222212221111111111111111", "positions_angstrom": [[3.309, 0.905, 11.688], [4.397, 1.995, 12.186], [9.984, 0.93, 11.86], [0.147, 6.174, 12.207], [3.888, 0.257, 10.32], [8.188, 0.898, 7.019], [1.486, 5.811, 5.37], [4.748, 3.528, 12.73], [3.866, 7.716, 11.842], [5.612, 6.841, 7.367], [10.018, 4.666, 8.63], [8.456, 4.875, 11.408], [10.14, 7.393, 14.614], [2.063, 1.444, 7.99], [8.882, 9.295, 10.468], [3.98, 1.221, 6.042], [5.26, 0.381, 6.612], [0.76, 6.857, 7.686], [5.217, 0.581, 8.213], [10.128, 4.132, 6.123], [8.543, 2.496, 7.346], [6.962, 6.324, 8.165], [1.515, 7.2, 6.279], [6.756, 0.891, 6.207], [4.861, 9.972, 9.321], [3.237, 8.598, 13.046], [9.764, 4.759, 12.362], [0.41, 2.094, 11.149], [9.312, 0.175, 6.045], [3.489, 4.515, 12.424], [9.634, 4.425, 13.898], [5.087, 6.403, 14.483], [3.102, 7.544, 6.493], [1.896, 7.571, 13.168], [5.965, 4.09, 11.764], [2.698, 6.473, 16.656], [6.261, 9.449, 9.961], [1.454, 5.707, 17.426], [0.983, 10.119, 10.239], [0.141, 1.905, 9.536], [6.588, 5.652, 9.671], [5.648, 2.508, 15.726], [1.259, 4.335, 6.084], [4.125, 8.691, 8.628], [1.771, 5.695, 9.876], [7.865, 5.227, 7.3], [2.407, 1.551, 6.36], [10.38, 8.908, 12.448], [0.266, 7.523, 13.187], [0.943, 5.465, 8.507], [9.067, 4.085, 7.378], [7.744, 9.175, 9.336], [5.223, 9.023, 16.806], [0.387, 9.993, 7.909], [10.168, 9.907, 11.228], [0.66, 4.812, 16.352], [1.448, 0.438, 5.664], [2.912, 10.172, 12.641], [4.462, 2.462, 16.82], [7.754, 7.709, 8.598], [0.137, 3.566, 11.661], [8.077, 10.421, 8.364], [6.916, 5.353, 11.313], [6.603, 6.805, 14.031], [0.643, 8.482, 5.727], [5.111, 9.277, 6.288], [0.287, 9.986, 6.286], [4.492, 8.036, 7.171], [2.027, 2.975, 5.626], [0.948, 0.635, 8.91], [1.867, 4.512, 7.587], [6.743, 6.564, 12.377], [8.425, 9.722, 23.091], [10.327, 1.027, 19.037], [4.544, 9.715, 24.578], [0.198, 9.049, 19.595], [1.568, 1.065, 20.384], [1.995, 1.829, 11.412], [8.069, 6.148, 21.0], [4.028, 6.199, 19.125], [2.899, 6.049, 20.959], [6.82, 7.984, 20.672], [0.59, 0.96, 24.188], [4.322, 7.407, 15.992], [7.31, 0.973, 22.808], [10.287, 4.325, 19.125], [8.062, 7.953, 19.114], [5.842, 0.968, 24.202], [9.285, 6.152, 19.211], [3.182, 6.206, 23.097], [2.391, 9.788, 21.066], [1.736, 9.708, 24.616], [5.603, 6.385, 20.407], [4.545, 6.21, 24.579], [5.107, 3.258, 14.289], [1.737, 6.205, 24.616], [0.307, 2.687, 20.878], [6.99, 6.222, 24.63], [1.74, 2.707, 24.615], [2.991, 7.888, 19.044], [4.595, 4.465, 22.614], [0.593, 7.958, 24.193], [4.591, 0.963, 22.616], [0.592, 4.458, 24.192], [6.762, 9.692, 15.92], [5.69, 9.605, 20.344], [4.548, 2.717, 24.571], [0.473, 6.799, 18.092], [9.231, 2.665, 19.578], [1.62, 7.976, 20.45], [6.86, 8.387, 14.411], [6.572, 0.81, 20.738], [2.323, 4.865, 18.648], [1.326, 4.495, 20.588], [9.838, 0.972, 22.604], [2.796, 2.823, 20.845], [9.842, 7.967, 22.609], [4.595, 7.958, 22.619], [9.795, 9.722, 24.562], [5.841, 4.468, 24.204], [8.428, 6.221, 23.097], [5.055, 4.395, 18.994], [7.313, 7.97, 22.811], [6.99, 2.719, 24.624], [6.987, 9.719, 24.621], [8.587, 5.92, 17.297], [6.407, 4.359, 20.554], [8.172, 9.762, 21.002], [2.064, 0.958, 22.8], [9.796, 6.216, 24.57], [7.923, 2.768, 21.091], [8.426, 2.722, 23.093], [3.181, 9.709, 23.099], [2.628, 1.22, 18.789], [8.971, 9.869, 18.979], [5.331, 6.446, 17.477], [9.839, 4.47, 22.608], [2.068, 7.957, 22.807], [7.312, 4.475, 22.813], [2.064, 4.458, 22.802], [7.724, 4.347, 19.063], [9.798, 2.718, 24.564], [5.843, 7.965, 24.206], [3.18, 2.71, 23.094], [9.101, 1.838, 15.091], [7.536, 5.874, 14.934], [4.243, 3.513, 9.139], [4.006, 2.629, 18.888], [2.19, 3.014, 14.952], [9.486, 5.747, 15.519], [0.367, 6.297, 20.656], [5.496, 2.412, 20.306], [6.814, 5.074, 17.249], [6.894, 3.38, 16.26], [7.751, 1.081, 19.129], [2.591, 6.144, 11.667], [8.421, 9.842, 17.004], [1.699, 9.604, 16.963], [3.692, 8.739, 14.559], [6.25, 1.027, 15.321]]}, "structure_after_r2SCAN": {"cell_angstrom": [10.5, 10.5, 30.0], "elements": "Si O O O O Si O Si O O O O O O O O Si O O O O Si Si O Si Si Si Si O O O O O O O O O Si O O O Si Si O O O Si O Si Si Si Si O O Si O O O O O O O Si Si O O Si Si O Si O O Hf O O O Hf O O Hf O Hf Hf Hf O O O Hf Hf Hf O O O O O O O O O O O Hf O Hf Hf O O O Hf Hf O Hf O Hf O O O O O Hf Hf O O O O O Hf O O O O Hf Hf O Hf O O O O O O O Hf Hf Cs O Cs Sc Cs Sc O O Sc O O Sc O Cs O O", "tags": "1111100110011010000000000111011101111111110010011001101101101011000000012121111111212112121212121221222211211111112122222122211122122111222212221111111111111111", "positions_angstrom": [[3.239, 0.997, 11.584], [4.323, 2.103, 12.03], [9.972, 1.005, 11.805], [0.098, 6.233, 12.212], [3.863, 0.271, 10.277], [8.188, 0.898, 7.019], [1.486, 5.811, 5.37], [4.67, 3.621, 12.618], [3.727, 7.86, 11.611], [5.612, 6.841, 7.367], [10.018, 4.666, 8.63], [8.392, 4.959, 11.351], [10.26, 7.446, 14.682], [2.063, 1.444, 7.99], [8.887, 9.314, 10.462], [3.98, 1.221, 6.042], [5.26, 0.381, 6.612], [0.76, 6.857, 7.686], [5.217, 0.581, 8.213], [10.128, 4.132, 6.123], [8.543, 2.496, 7.346], [6.962, 6.324, 8.165], [1.515, 7.2, 6.279], [6.756, 0.891, 6.207], [4.861, 9.972, 9.321], [3.187, 8.715, 12.87], [9.701, 4.801, 12.311], [0.34, 2.183, 11.044], [9.312, 0.175, 6.045], [3.43, 4.621, 12.336], [9.687, 4.271, 13.791], [5.358, 6.458, 14.318], [3.102, 7.544, 6.493], [1.869, 7.686, 13.085], [5.914, 4.157, 11.687], [2.552, 6.534, 16.202], [6.262, 9.464, 9.957], [1.36, 5.769, 17.05], [0.968, 10.126, 10.237], [0.059, 1.886, 9.443], [6.534, 5.574, 9.556], [5.659, 2.558, 15.498], [1.259, 4.335, 6.084], [4.125, 8.691, 8.628], [1.763, 5.717, 9.852], [7.865, 5.227, 7.3], [2.407, 1.551, 6.36], [10.317, 8.983, 12.489], [0.236, 7.58, 13.201], [0.943, 5.465, 8.507], [9.067, 4.085, 7.378], [7.743, 9.177, 9.347], [5.308, 8.917, 16.537], [0.387, 9.993, 7.909], [10.151, 9.959, 11.24], [0.578, 4.756, 16.074], [1.448, 0.438, 5.664], [2.797, 10.303, 12.566], [4.569, 2.593, 16.677], [7.754, 7.709, 8.598], [0.063, 3.679, 11.45], [8.077, 10.421, 8.364], [6.852, 5.408, 11.196], [6.714, 7.012, 13.608], [0.643, 8.482, 5.727], [5.111, 9.277, 6.288], [0.287, 9.986, 6.286], [4.492, 8.036, 7.171], [2.027, 2.975, 5.626], [0.948, 0.635, 8.91], [1.867, 4.512, 7.587], [6.534, 6.78, 11.958], [8.351, 9.703, 22.753], [10.168, 1.1, 18.469], [4.47, 9.696, 24.239], [0.252, 9.38, 19.403], [1.371, 0.909, 19.929], [1.944, 1.914, 11.221], [7.992, 6.112, 20.653], [3.903, 6.203, 18.92], [2.767, 6.063, 20.667], [6.787, 7.973, 20.346], [0.517, 0.942, 23.85], [4.322, 7.37, 15.728], [7.236, 0.954, 22.469], [10.158, 4.328, 18.798], [8.084, 7.973, 18.808], [5.768, 0.949, 23.863], [9.14, 6.129, 18.816], [3.108, 6.187, 22.758], [2.431, 9.782, 20.726], [1.662, 9.689, 24.277], [5.534, 6.396, 20.14], [4.471, 6.191, 24.24], [4.988, 3.311, 14.157], [1.663, 6.186, 24.277], [0.204, 2.606, 20.469], [6.916, 6.203, 24.291], [1.666, 2.688, 24.276], [2.789, 7.843, 18.69], [4.521, 4.446, 22.275], [0.519, 7.94, 23.854], [4.517, 0.944, 22.278], [0.518, 4.439, 23.853], [6.735, 9.73, 15.595], [5.633, 9.56, 20.005], [4.474, 2.698, 24.232], [0.236, 6.808, 17.608], [9.115, 2.663, 19.226], [1.542, 8.022, 20.19], [6.92, 8.587, 13.987], [6.475, 0.77, 20.445], [2.191, 4.976, 18.313], [1.184, 4.48, 20.246], [9.764, 0.954, 22.266], [2.683, 2.873, 20.452], [9.768, 7.948, 22.27], [4.521, 7.939, 22.281], [9.721, 9.703, 24.224], [5.767, 4.449, 23.865], [8.354, 6.202, 22.758], [4.92, 4.387, 18.818], [7.239, 7.951, 22.473], [6.917, 2.7, 24.285], [6.913, 9.7, 24.282], [8.222, 5.865, 16.956], [6.308, 4.327, 20.362], [8.1, 9.759, 20.666], [1.99, 0.939, 22.462], [9.722, 6.197, 24.232], [7.834, 2.727, 20.774], [8.352, 2.703, 22.754], [3.107, 9.69, 22.76], [2.493, 1.18, 18.411], [8.892, 9.921, 18.645], [5.138, 6.359, 17.245], [9.765, 4.451, 22.269], [1.994, 7.938, 22.468], [7.238, 4.456, 22.474], [1.99, 4.439, 22.463], [7.584, 4.263, 18.808], [9.724, 2.699, 24.226], [5.77, 7.946, 23.867], [3.106, 2.691, 22.755], [9.182, 1.847, 15.168], [7.936, 6.13, 14.02], [4.257, 3.542, 9.11], [3.886, 2.603, 18.732], [2.166, 2.821, 14.974], [9.381, 5.74, 15.343], [0.262, 6.354, 20.21], [5.408, 2.386, 20.068], [6.502, 4.859, 17.191], [6.939, 3.458, 15.884], [7.63, 1.048, 18.806], [2.502, 6.239, 11.63], [8.376, 9.825, 16.686], [1.467, 9.489, 16.53], [3.811, 8.796, 14.315], [6.19, 1.072, 15.085]]}, "run_times": ["melt and quench of 2 cells with the learned potential PET-MAD, 64 runs (160 atoms): 2,066 to 4,854 s each on 4 vCPUs (AMD EPYC, Intel Xeon).", "r²SCAN relaxation, 127 runs (160 atoms): 124 to 1,353 s each on 16 vCPUs (AMD EPYC, Intel Xeon).", "HSE06 single point, 4 runs (160 atoms): 469 to 1,361 s each on 16 vCPUs (AMD EPYC, Intel Xeon)."]}